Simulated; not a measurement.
{"formula": "CsRbAs", "space_group": "Pmma", "property": "relaxed structure and formation energy", "method": {"name": "r²SCAN+rVV10", "program": "dft", "known_error": "On compounds with a large volume per atom in our tests, it missed measured formation enthalpies by 0.06 eV per atom and volumes by 1.7% on average. Its competing phases and elements may have used any of our builds. Put on one zero, their energies agreed within 0.13 meV per atom in nine of ten, but about one magnetic run in fifty ended in another state."}, "notes": ["The hull is built from a list of measured and predicted phases of these elements, in the same method. Most of those were relaxed by a learned potential and then loosely by DFT, which in a few left the potential's cell as it was.", "The states at the Fermi level are averaged over about 0.1 eV.", "A label such as Cs1 counts that element's sites, in the structure's order.", "The formation energy is relative to bcc Cs, bcc Rb and grey As."], "caution": "Some of these results are doubtful; see the notes after them.", "values": {"formation_energy_eV_per_atom": -0.467, "energy_above_hull_meV_per_atom": 48, "cohesive_energy_eV_per_atom": 2.02, "band_gap_eV": 0.0, "states_at_fermi_level_per_eV_per_atom": 0.35, "unenhanced_sommerfeld_coefficient_mJ_per_K2_per_mol_of_atoms": 0.83, "density_g_per_cm3": 3.8, "volume_Å3_per_atom": 42.75, "magnetic_order": "ferromagnetic", "kind_of_order_is_decided_in_this_method": false, "net_moment_μB_per_formula_unit": 0.33, "dimensions_of_bonding": 3, "is_polar": false, "nearest_neighbours_Å": {"As–As": 2.4, "Rb–As": 3.48, "Cs–As": 3.65}, "neighbours": {"Cs1": "5 As (1 at 3.78 and 4 at 3.89 Å) [CsAs₅ square pyramid]", "Cs2": "5 As (2 at 3.65, 2 at 3.67 and 1 at 3.91 Å)", "Rb1": "4 As (2 at 3.50 and 2 at 3.63 Å) [RbAs₄ tetrahedron, angles 96 to 115°]", "Rb2": "3 As (1 at 3.48 and 2 at 3.54 Å) [RbAs₃, with angles of 105 and 115°]", "As1": "6 Rb (4 at 3.54 and 2 at 3.63 Å) and 3 Cs (1 at 3.78 and 2 at 3.91 Å)", "As2": "1 As at 2.40 Å, 2 Rb at 3.48 and 3.50 Å and 6 Cs (2 at 3.65, 2 at 3.67 and 2 at 3.89 Å)"}, "shortest_distances_of_other_pairs_Å": {"Rb–Rb": 3.71}, "lowest_mixture_of_other_formulas": [{"formula": "CsRb2As", "space_group": "Fm-3m", "share_of_atoms": 0.571, "formation_energy_eV_per_atom": -0.444, "structure_is_from": "our own calculations"}, {"formula": "Cs5As4", "space_group": "C2/m", "share_of_atoms": 0.343, "formation_energy_eV_per_atom": -0.624, "structure_is_by_analogy": true}, {"formula": "Rb5As4", "space_group": "C2/m", "share_of_atoms": 0.086, "formation_energy_eV_per_atom": -0.565, "structure_is_by_analogy": true}], "energy_above_that_mixture_meV_per_atom": 48}, "structure": {"cell": {"a": 14.935, "b": 5.617, "c": 9.172}, "sites": [["Cs", "2e", 0.25, 0, 0.1194], ["Cs", "4i", 0.0428, 0, 0.7911], ["Rb", "2f", 0.25, 0.5, 0.7825], ["Rb", "4j", 0.1259, 0.5, 0.4095], ["As", "2e", 0.25, 0, 0.5313], ["As", "4j", 0.0766, 0.5, 0.039]], "relaxed_in": "r²SCAN+rVV10", "before_relaxation": {"source": "a calculated one from the Alexandria database", "space_group": "Pmma", "cell": {"a": 15.51, "b": 5.612, "c": 9.514}, "sites": [["Cs", "2e", 0.25, 0, 0.1304], ["Cs", "4i", 0.0465, 0, 0.7921], ["Rb", "2f", 0.25, 0.5, 0.7841], ["Rb", "4j", 0.1273, 0.5, 0.4141], ["As", "2e", 0.25, 0, 0.5332], ["As", "4j", 0.0743, 0.5, 0.0425]]}}, "notes_on_the_results": {"notes": ["DFT reaches this structure both by itself and after a learned potential has taken the relaxation's first steps. No distortion of lower symmetry was looked for, except any that an order of spins or orbitals brings, so the crystal may be unstable against one.", "Learned potentials relaxed some other structures of this formula and put them higher, and DFT didn't calculate them. The nearest is in space group F-43m, and is estimated to lie about 165 meV per atom higher.", "The relaxed crystal is itself among the listed phases, one from Alexandria.", "The magnetic order is undecided, since a rougher run with opposed spins, which are slight within the atomic spheres, ended near or below parallel spins and wasn't followed up. DFT often gives a metal weak moments that the real one lacks, so this one's may not be real."]}, "run_times": {"relaxation_and_ground_state": ["The learned potential PET-MAD, first guess at the structure, which DFT may not use (18 atoms): 10 s on 4 vCPUs (AMD EPYC).", "r²SCAN+rVV10 single point, 2 runs (18 atoms, 12 k-points, spin-polarised): 31 to 32 s each on 4 vCPUs (Intel Xeon).", "r²SCAN+rVV10 single point, 19 runs (light settings): from 13 s to 2.0 min (both of those: 36 atoms, 24 k-points, spin-polarised) on 16 vCPUs, summing to 13 min.", "r²SCAN+rVV10 relaxation, 5 runs (18 atoms): from 14 s (24 k-points, spin-polarised, 5 steps) to 68 s (60 k-points, 8 steps) on 16 vCPUs, summing to 3.5 min.", "r²SCAN+rVV10 single point with band energies, 3 runs (18 atoms, 120 k-points, spin-polarised): from 80 s (bands at 7 k-points) to 1.9 min (bands at 90 k-points) on 16 vCPUs (Intel Xeon), summing to 5.0 min.", "Together these used 5.8 vCPU-hours."]}}